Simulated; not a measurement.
{"formula": "Sn5GeSe6", "space_group": "C2/m", "property": "plasma frequency and Fermi velocity", "method": {"name": "r²SCAN+rVV10", "program": "The DFT code and BoltzTraP2 26.3.1", "known_error": "In our tests on 28 metals, its plasma frequencies missed the measured ones by 13% in the median and were mostly too high, most of all in the magnets Fe and FeSn, at 1.7 and 2.6 times the measured."}, "notes": ["The remaining notes are on the crystal's structure and ground state.", "The ground state's two gaps alone don't show whether spin–orbit coupling has inverted the bands."], "caution": "Some of these results are doubtful; see the notes after them.", "structure": {"cell": {"a": 7.27, "b": 12.55, "c": 7.255, "beta": 109.38}, "sites": [["Sn", "2a", 0, 0, 0], ["Sn", "4g", 0, 0.3339, 0], ["Sn", "4h", 0, 0.1683, 0.5], ["Ge", "2d", 0, 0.5, 0.5], ["Se", "4i", 0.2599, 0, 0.7486], ["Se", "8j", 0.2416, 0.3389, 0.7418]], "relaxed_in": "r²SCAN+rVV10", "starting_structure": "a calculated one from the Alexandria database"}, "values": {"plasma_frequency_eV": null, "rms_fermi_velocity_1e5_m_per_s": null, "resistivity_times_mean_free_path_1e-16_ohm_m2": null}, "ground_state": {"method": "r²SCAN+rVV10", "program": "dft", "energy_above_hull_meV_per_atom": 56, "magnetic_order": "none"}, "notes_on_the_results": {"notes": ["The sums over the Fermi surface are at 300 K, without spin–orbit coupling. The plasma frequency is Drude's, unscreened. All electrons are taken to have one mean free path λ, which isn't calculated. Correlations that make electrons heavier are left out. The figures below failed a check, so they are only a guide, and aren't given as values.", "The plasma frequency is 0.48 eV along b, 0.46 at 3° from [10−1] and 0.44 at 2° from [101], with a root mean square of 0.46. The root-mean-square velocity is 4.83 × 10⁵ m/s. On their own k-mesh, these sums have 0.009 states per eV and atom at the Fermi level.", "The resistivity times λ is 1100 × 10⁻¹⁶ Ω m² along b, 1200 at 3° from [10−1] and 1300 at 3° from [101], with a harmonic mean of 1200. A product of over 999 isn't given as a value, since it is only rough, and the k-mesh's noise can make it far too low.", "With under 0.02 states per eV and atom at the Fermi level the sums are unsure, since the k-meshes may miss or misjudge such small pockets of carriers. The valence and conduction bands overlap by next to nothing, if at all, so the number of carriers depends strongly on the temperature.", "These figures fail our check of the slopes at some points, where the interpolated ones are about 20% too shallow.", "The remaining notes are on the crystal's structure and ground state.", "The ground state's bands, in r²SCAN+rVV10, touch or overlap only slightly, and that functional can close a real gap."]}, "run_times": {"this_property": ["r²SCAN+rVV10 single point with band energies, 18 runs (12 atoms, 84 k-points): from 12 s (bands at 77 k-points) to 2.4 min (bands at 1,857 k-points) on 16 vCPUs (AMD EPYC), summing to 21 min.", "BoltzTraP2, band interpolation and Boltzmann transport, 4 runs (12 atoms): from 2 s (2 bands, 77 irreducible k-points) to 8 s (3 bands, 1,411 irreducible k-points) on 4 vCPUs (Intel Xeon), summing to 17 s.", "BoltzTraP2, band interpolation and Boltzmann transport, 2 runs (12 atoms, 3 bands): 36 s (4,069 irreducible k-points) and 6.2 min (11,144 irreducible k-points) on 32 vCPUs.", "Together these used 9.2 vCPU-hours."]}}